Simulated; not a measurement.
{"formula": "TiNi", "space_group": "I4/mmm", "property": "altermagnetism and spin splitting", "method": {"name": "r²SCAN", "program": "dft", "known_error": "Its classing of a given order agreed with a second analysis for all 137 antiferromagnets in our tests, so it is as sure as the calculated order and structure."}, "notes": ["The remaining notes are on the crystal's structure and ground state.", "r²SCAN can give a metal moments that are too large, or that the real one lacks, and can choose the wrong order."], "caution": "The crystal's structure or ground state is in some doubt; see the notes after the results.", "structure": {"cell": {"a": 6.094, "c": 11.546}, "sites": [["Ti", "2a", 0, 0, 0], ["Ti", "2b", 0, 0, 0.5], ["Ti", "4c", 0, 0.5, 0], ["Ti", "4d", 0, 0.5, 0.25], ["Ti", "4e", 0, 0, 0.229], ["Ni", "16m", 0.2231, 0.2231, 0.3695]], "relaxed_in": "r²SCAN", "starting_structure": "a calculated one from the Materials Project"}, "values": {"is_altermagnet": false, "largest_spin_moment_within_a_sphere_μB": 0.96}, "ground_state": {"method": "r²SCAN", "program": "dft", "energy_above_hull_meV_per_atom": 47, "magnetic_order": "antiferromagnetic"}, "notes_on_the_results": {"notes": ["In the calculated order, spins are parallel out to 6.09 Å, and opposed in all of the Ti1–Ti1 pairs at 7.20 Å and in none at 8.62 Å. That leaves out the Ti atoms with smaller moments. An element's sites are numbered as they come in the structure. The real crystal's pattern can be another.", "It isn't an altermagnet, since a translation takes one spin's atoms to the other's, which makes the two spins' bands the same at every k-point. None of the orders that were searched is one.", "The remaining notes are on the crystal's structure and ground state.", "The crystal lies 47 meV per atom above another structure of this formula, one from the Materials Project in space group P2_1/m."]}}